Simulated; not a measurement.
{"formula": "Ba3ThZr2O9", "space_group": "P-3m1", "property": "electric field gradients and quadrupole couplings", "method": {"name": "r²SCAN", "program": "dft", "known_error": "In our tests on 74 crystals, 83 quadrupole couplings of various elements lay typically 10% from the measured ones, and within 25% four times in five, though small ones can be far off."}, "notes": ["The gradients are for atoms at rest. Vzz is the tensor's principal value of largest size. A coupling is the size of eQVzz/h, for the isotope's tabulated quadrupole moment Q (Stone, IAEA, INDC(NDS)-0833, 2021). A site's number counts its element's sites in the structure's order.", "Spin–orbit coupling is left out, which can move the gradients at and beside Th. In our tests it moved some heavy elements' by next to nothing, and Bi's in Bi₂Se₃ by over half.", "We haven't compared a gradient at Th with measurement, so the known error doesn't cover it.", "The remaining notes are on the crystal's structure and ground state.", "The gap in r²SCAN is typically 20 to 30% too narrow, by our tests.", "With spin–orbit coupling a gap in r²SCAN is usually too narrow, so it needn't be nearer the real one than the gap without."], "values": {"sites": {"Ba1": {"Vzz_1e21_V_per_m2": 1.46, "asymmetry": 0.0, "isotope": "137Ba", "quadrupole_coupling_size_MHz": 8.33, "highest_NQR_line_MHz": 4.16}, "Ba2": {"Vzz_1e21_V_per_m2": 0.71, "asymmetry": 0.0, "isotope": "137Ba", "quadrupole_coupling_size_MHz": 4.07, "highest_NQR_line_MHz": 2.03}, "Th": {"Vzz_1e21_V_per_m2": -21.1, "asymmetry": 0.0, "isotope": "229Th", "quadrupole_coupling_size_MHz": 1583, "highest_NQR_line_MHz": 475}, "Zr": {"Vzz_1e21_V_per_m2": 0.96, "asymmetry": 0.0, "isotope": "91Zr", "quadrupole_coupling_size_MHz": 4.09, "highest_NQR_line_MHz": 1.23}, "O1": {"Vzz_1e21_V_per_m2": -1.48, "asymmetry": 0.36, "Vzz_axis": "towards a neighbouring Zr", "isotope": "17O", "quadrupole_coupling_size_MHz": 0.917, "highest_NQR_line_MHz": 0.268}, "O2": {"Vzz_1e21_V_per_m2": -2.81, "asymmetry": 0.1, "Vzz_axis": "along its bonds to Th and Zr", "isotope": "17O", "quadrupole_coupling_size_MHz": 1.74, "highest_NQR_line_MHz": 0.52}}}, "structure": {"cell": {"a": 6.094, "c": 7.552}, "sites": [["Ba", "1a", 0, 0, 0], ["Ba", "2d", "1/3", "2/3", 0.3153], ["Th", "1b", 0, 0, 0.5], ["Zr", "2d", "1/3", "2/3", 0.8403], ["O", "3e", 0.5, 0, 0], ["O", "6i", 0.1727, 0.8273, 0.6814]], "relaxed_in": "r²SCAN", "starting_structure": "a calculated one from the Alexandria database"}, "ground_state": {"method": "r²SCAN", "program": "dft", "energy_above_hull_meV_per_atom": 48, "magnetic_order": "none"}, "notes_on_the_results": {"notes": ["By Löwdin's projections, O1's p orbital along the axis of Vzz holds 1.67 electrons, and the two across it 1.67 each on average; O2's p orbital along the axis of Vzz holds 1.64 electrons, and the two across it 1.66 each on average. These counts move charge from anions to cations, so they compare only between sites with like neighbours, and to about 0.03 electron. In our tests an imbalance of under 0.2 electron followed the gradient poorly."]}, "run_times": {"this_property": ["r²SCAN single point with electric field gradients (15 atoms, 144 k-points): 25 s on 4 vCPUs (Intel Xeon).", "r²SCAN single point (15 atoms, 144 k-points): 25 s on 4 vCPUs (Intel Xeon).", "Together these used 3.3 vCPU-minutes."]}}